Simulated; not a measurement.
{"formula": "Ba2Co5P4", "space_group": "C2/m", "property": "altermagnetism and spin splitting", "method": {"name": "r²SCAN", "program": "dft", "known_error": "Its classing of a given order agreed with a second analysis for all 137 antiferromagnets in our tests, so it is as sure as the calculated order and structure."}, "notes": ["The remaining notes are on the crystal's structure and ground state.", "r²SCAN puts the magnetic metals Cr, Fe and Co too low in energy beside many of their compounds, so one that has been made can seem unstable, most of all where that element is among its competing phases.", "r²SCAN can give a metal moments that are too large, or that the real one lacks, and can choose the wrong order."], "structure": {"cell": {"a": 11.724, "b": 3.733, "c": 9.613, "beta": 119.59}, "sites": [["Ba", "4i", 0.3229, 0, 0.3597], ["Co", "2a", 0, 0, 0], ["Co", "4i", 0.1652, 0, 0.9241], ["Co", "4i", 0.4703, 0, 0.8097], ["P", "4i", 0.0276, 0, 0.3027], ["P", "4i", 0.3604, 0, 0.9483]], "relaxed_in": "r²SCAN", "starting_structure": "a calculated one, made by putting other elements into a structure from the Materials Project or the Crystallography Open Database and relaxing it with the learned potential PET-OMat"}, "values": {"is_altermagnet": false, "largest_spin_moment_within_a_sphere_μB": 0.81}, "ground_state": {"method": "r²SCAN", "program": "dft", "energy_above_hull_meV_per_atom": 60, "magnetic_order": "antiferromagnetic"}, "notes_on_the_results": {"notes": ["In the calculated order, spins are parallel out to 3.73 Å, and opposed in all of the Co2–Co2 pairs at 4.77 Å and in none at 5.88 Å. That leaves out the Co atoms with smaller moments. An element's sites are numbered as they come in the structure. The real crystal's pattern can be another.", "It isn't an altermagnet, since a translation takes one spin's atoms to the other's, which makes the two spins' bands the same at every k-point. None of the orders that were searched is one."]}}